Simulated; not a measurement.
{"formula": "AlTe", "space_group": "R-3m", "property": "band gap", "method": {"name": "HSE06, without phonons or spin–orbit coupling, but for the values that name the coupling", "program": "dft", "known_error": "In our tests on 150 semiconductors to which it gave 1 to 4 eV, HSE06 missed the measured gap by 0.3 eV on average, and was up to about 1 eV too narrow in ionic ones."}, "notes": ["The change that spin–orbit coupling makes to the gap is from HSE06 made self-consistent with it.", "In our tests on 16 gaps under 4 eV, HSE06 with the coupling was 0.2 eV narrower than measured on average, and it can be 1 eV narrower in an ionic crystal.", "Coordinates of k are in the reciprocal axes of the conventional cell."], "structure": {"cell": {"a": 4.095, "c": 25.921}, "sites": [["Al", "6c", 0, 0, 0.0492], ["Te", "6c", 0, 0, 0.2356]], "relaxed_in": "r²SCAN+rVV10", "starting_structure": "a calculated one from the Alexandria database"}, "values": {"band_gap_eV": 1.58, "gap_type": "indirect", "valence_top_at": "zone-boundary point k = (0, 0, 1.5)", "conduction_bottom_at": "zone-boundary point k = (0, 0.5, 1)", "least_direct_gap_eV": 2.24, "least_direct_gap_at": "zone-boundary point k = (0, 0, 1.5)", "band_gap_with_spin_orbit_eV": 1.5, "least_direct_gap_with_spin_orbit_eV": 2.17}, "ground_state": {"method": "r²SCAN+rVV10", "program": "dft", "energy_above_hull_meV_per_atom": 4, "band_gap_eV": 1.23, "band_gap_with_spin_orbit_eV": 1.15, "magnetic_order": "none"}, "notes_on_the_results": {"notes": ["The remaining notes are on the crystal's structure and ground state.", "The crystal's relaxation began in space group C2/m with 4 atoms in the primitive cell, and ended within 0.03 Å of the higher symmetry of space group R-3m."]}, "run_times": {"this_property": ["HSE06 single point with band energies (4 atoms, 144 k-points, bands at 4 k-points): 18 s on 16 vCPUs (Intel Xeon).", "HSE06 single point (4 atoms, 32 k-points): 5 s on 16 vCPUs (Intel Xeon).", "HSE06+SOC single point (4 atoms, 32 k-points): 17 s on 16 vCPUs (Intel Xeon).", "Together these used 11 vCPU-minutes."]}}